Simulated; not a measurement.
{"material": "amorphous SiO₂/largely crystalline HfO₂ with an oxide layer of 75% Mg and 25% Ta", "family": "dipole layers between amorphous silica and largely crystalline hafnia", "design": {"dopant": "Mg", "codopant": "Ta", "share": 25}, "added_cations_1e14_per_cm2": {"Mg": 5.44, "Ta": 1.81}, "method": "Learned potentials made this structure. NEP89 quenched the two films, and PET-MAD relaxed them, and then, with every mass set to 25 u, melted the middle of the stack at 5000 K, held it at 3200 K for 4.5 ps, cooled it to 1400 K in 9 ps and then to 100 K, and relaxed it. r²SCAN at 500 eV (PAW, Γ point, dipole correction) then relaxed it for up to 12 steps, towards 0.12 eV/Å. Atoms tagged 0 stayed where the potentials put them, and those tagged 2 moved as one body. The undoped stacks' and crystalline oxides' values were calculated beforehand in the DFT code, with the same PAW files. A threshold shift is the vacuum step of a blank, which is the same stack with a layer of HfO₂, less this stack's.", "check_against_measurements": "This method missed its check: for six elements, differences between mean shifts were 0.32 V off, where 0.25 was allowed and predicting no change gives 0.44. That supports a large change's direction, and not its size. The other quantities are unchecked.", "limits": "There is no silicon channel, gate metal or fixed charge, and the layer was put at the interface by hand. The potentials have no explicit long-range electrostatics. PET-MAD's energies favour large dipoles more than r²SCAN's do, so it probably exaggerates differences between layers. The slab's free faces can set its gap. The melt's height is fixed by an assumed volume for each oxide, which the added thickness mostly repeats.", "note": "This is one small glass. Its step scatters from glass to glass by 0.6 to 1.2 V, depending on the layer, so only the mean of many is a prediction. A state's shares are as the DFT code divides it among the atoms, and another division would give other shares.", "zero_of_the_shifts": "The blank only adds HfO₂ to HfO₂, which should shift nothing, yet its vacuum step lies 0.26 ± 0.05 V from that of the stack with no layer, for an unknown cause. So the zero of these shifts is unsure by about that much, and those from the blank were mostly more negative than the measured ones.", "threshold_shift_of_all_cells_V": {"mean": -0.267, "standard_error": 0.081, "cells": 128, "mean_from_the_stack_with_no_layer": -0.003}, "r2SCAN": {"vacuum_step_hafnia_less_silica_eV": -1.937, "slab_gap_eV": 3.983, "highest_filled_state_shares": {"Si": 0.04, "O": 0.95, "Hf": 0.0, "Mg": 0.01, "Ta": 0.0}, "lowest_empty_state_shares": {"Si": 0.0, "O": 0.4, "Hf": 0.6, "Mg": 0.0, "Ta": 0.0}, "threshold_shift_V": 0.976, "largest_force_left_eV_per_angstrom": 0.467, "dopants": {"Mg": {"effective_coordination_number": 3.75, "oxygen_bond_angstrom": 1.978, "share_of_its_oxygens_on_Si": 0.56, "share_of_its_oxygens_on_Hf": 0.38}, "Ta": {"effective_coordination_number": 3.82, "oxygen_bond_angstrom": 1.846, "share_of_its_oxygens_on_Si": 0.25, "share_of_its_oxygens_on_Hf": 0.38}}, "Si_O_Si_bridges": 43, "oxygens_on_one_Si": 10, "O_O_bonds": 0}, "structure_from_the_learned_potentials": {"cell_angstrom": [10.5, 10.5, 28.0], "elements": "Si O Si O O Si Si O Si O O O O Si O Si O O O O Si O Si O O Si Si Si O O O O Si O O Si O O O Si O O O Si O Si O O O O O O O Si Si O O O O O O O Si Si Si O Si O O Si O O Hf Hf Hf Hf Hf O O O Hf Hf O Hf Hf O O O O O O Hf O O O O O O Hf Hf O Hf O O O O O O Hf O O O Hf O Hf O Hf Hf O O O O O Hf O Hf O O O O O Hf Hf O Hf Hf O O O O O O O O Mg O O O O O O O Ta O O Mg O Mg O Ta Mg Mg Mg", "tags": "1111001010010000000001011110000101010010101000101011001100011111111100112221222221112211211212121111121211121212221211212212121212211221211121221111111111111111111", "positions_angstrom": [[7.124, 4.774, 8.832], [1.936, 2.841, 10.769], [2.234, 8.108, 12.818], [4.095, 7.952, 19.218], [0.617, 8.298, 5.509], [5.634, 7.336, 8.19], [5.532, 4.894, 11.171], [6.863, 6.361, 8.64], [1.808, 0.637, 13.771], [8.092, 10.269, 7.586], [0.619, 5.64, 5.645], [4.872, 8.003, 9.451], [3.835, 1.949, 5.019], [0.667, 4.243, 6.475], [4.625, 6.351, 7.364], [8.202, 0.136, 5.991], [4.425, 3.103, 7.261], [7.179, 9.641, 5.179], [0.771, 4.534, 8.074], [8.822, 2.155, 8.22], [4.677, 1.736, 8.099], [5.754, 4.396, 9.634], [8.435, 2.931, 6.853], [5.369, 6.477, 11.454], [6.834, 4.44, 12.038], [2.544, 4.286, 11.129], [2.4, 1.671, 9.76], [1.352, 7.004, 6.105], [7.817, 1.752, 5.868], [5.42, 7.312, 5.018], [9.778, 3.491, 6.153], [1.76, 9.527, 13.378], [3.579, 0.453, 5.662], [8.695, 2.65, 12.121], [2.006, 3.444, 6.043], [4.904, 7.99, 11.069], [9.753, 10.49, 5.511], [1.272, 7.04, 7.739], [5.953, 9.136, 11.561], [5.799, 8.831, 5.584], [9.974, 0.338, 9.872], [2.869, 7.014, 5.557], [2.019, 0.106, 10.079], [7.788, 0.97, 8.634], [6.238, 1.427, 8.423], [0.658, 9.84, 6.007], [8.3, 4.345, 9.872], [2.009, 0.063, 5.452], [10.436, 6.527, 9.931], [0.725, 9.852, 7.616], [7.537, 0.368, 10.137], [6.016, 1.32, 12.125], [3.978, 0.544, 7.24], [3.627, 3.347, 5.865], [10.056, 6.702, 11.534], [1.401, 1.728, 8.458], [5.976, 8.555, 7.177], [4.214, 4.76, 5.266], [7.401, 4.099, 7.376], [1.868, 4.616, 12.551], [8.986, 7.737, 12.045], [3.974, 1.867, 9.539], [8.382, 4.104, 11.507], [1.063, 5.905, 8.933], [6.787, 0.058, 11.53], [4.14, 4.091, 11.502], [0.748, 0.26, 8.956], [9.496, 5.201, 11.981], [4.566, 9.791, 5.101], [4.319, 6.324, 5.761], [8.05, 10.388, 12.619], [2.281, 5.411, 9.968], [6.885, 4.404, 21.45], [9.473, 2.651, 22.549], [4.222, 9.654, 22.542], [2.685, 4.516, 17.542], [9.475, 9.651, 22.546], [8.326, 0.905, 22.974], [5.476, 6.152, 20.966], [2.754, 6.153, 21.161], [1.639, 4.404, 21.453], [5.222, 6.175, 18.886], [3.06, 1.363, 13.178], [0.132, 2.686, 18.78], [9.472, 6.15, 22.548], [5.516, 4.407, 22.925], [9.342, 8.056, 18.576], [6.597, 6.105, 17.396], [0.266, 7.906, 22.915], [4.098, 1.074, 18.626], [2.284, 4.446, 15.53], [1.639, 7.904, 21.445], [1.306, 9.483, 17.377], [8.324, 4.404, 22.977], [2.669, 7.182, 14.124], [0.265, 4.4, 22.923], [1.358, 4.435, 19.243], [3.869, 9.535, 17.236], [2.721, 7.879, 17.777], [2.493, 0.664, 17.37], [1.361, 0.837, 19.257], [6.888, 7.899, 21.447], [7.423, 4.44, 15.528], [2.752, 2.656, 21.165], [4.386, 3.346, 16.907], [8.074, 7.802, 15.293], [10.462, 5.709, 14.537], [0.227, 2.646, 20.967], [5.259, 2.715, 18.846], [8.006, 6.15, 21.155], [6.604, 7.943, 19.216], [5.473, 2.662, 20.966], [6.889, 0.904, 21.447], [2.752, 9.655, 21.154], [0.064, 9.619, 18.932], [5.515, 0.906, 22.914], [7.891, 1.013, 17.2], [5.353, 9.712, 18.779], [8.326, 7.897, 22.974], [1.391, 6.242, 17.388], [8.001, 2.656, 21.16], [3.075, 7.908, 22.972], [9.386, 0.69, 18.507], [4.222, 2.656, 22.551], [1.341, 7.866, 19.366], [1.636, 0.904, 21.447], [6.739, 2.666, 17.368], [3.075, 0.902, 22.973], [5.988, 1.924, 14.738], [0.224, 9.655, 20.961], [5.516, 7.904, 22.918], [7.754, 7.757, 17.303], [7.974, 4.384, 17.662], [3.075, 4.407, 22.982], [4.224, 6.154, 22.551], [10.48, 6.154, 18.783], [5.475, 9.65, 20.959], [6.569, 0.913, 19.293], [6.891, 9.691, 17.291], [4.079, 4.41, 19.139], [0.231, 6.149, 20.968], [1.688, 2.615, 17.487], [0.266, 0.899, 22.921], [7.998, 9.651, 21.165], [8.326, 8.684, 13.532], [1.73, 0.851, 15.453], [8.554, 0.947, 15.361], [4.727, 4.183, 14.082], [3.456, 8.227, 11.762], [6.652, 4.4, 19.297], [0.313, 1.198, 13.391], [9.117, 6.018, 17.148], [1.71, 5.518, 14.179], [1.017, 7.16, 12.236], [9.391, 4.39, 19.121], [9.7, 0.953, 11.703], [3.882, 6.256, 17.31], [4.607, 2.376, 12.941], [9.392, 2.815, 17.11], [5.679, 3.565, 15.459], [8.685, 5.924, 15.11], [7.566, 1.57, 13.598], [10.344, 1.713, 15.291]]}, "structure_after_r2SCAN": {"cell_angstrom": [10.5, 10.5, 28.0], "elements": "Si O Si O O Si Si O Si O O O O Si O Si O O O O Si O Si O O Si Si Si O O O O Si O O Si O O O Si O O O Si O Si O O O O O O O Si Si O O O O O O O Si Si Si O Si O O Si O O Hf Hf Hf Hf Hf O O O Hf Hf O Hf Hf O O O O O O Hf O O O O O O Hf Hf O Hf O O O O O O Hf O O O Hf O Hf O Hf Hf O O O O O Hf O Hf O O O O O Hf Hf O Hf Hf O O O O O O O O Mg O O O O O O O Ta O O Mg O Mg O Ta Mg Mg Mg", "tags": "1111001010010000000001011110000101010010101000101011001100011111111100112221222221112211211212121111121211121212221211212212121212211221211121221111111111111111111", "positions_angstrom": [[7.108, 4.778, 8.82], [1.904, 2.893, 10.678], [2.196, 8.219, 12.756], [4.07, 8.037, 18.82], [0.617, 8.298, 5.509], [5.634, 7.336, 8.19], [5.492, 4.906, 11.145], [6.863, 6.361, 8.64], [1.676, 0.71, 13.556], [8.092, 10.269, 7.586], [0.619, 5.64, 5.645], [4.884, 8.046, 9.438], [3.835, 1.949, 5.019], [0.667, 4.243, 6.475], [4.625, 6.351, 7.364], [8.202, 0.136, 5.991], [4.425, 3.103, 7.261], [7.179, 9.641, 5.179], [0.771, 4.534, 8.074], [8.822, 2.155, 8.22], [4.677, 1.736, 8.099], [5.743, 4.379, 9.624], [8.435, 2.931, 6.853], [5.214, 6.462, 11.406], [6.804, 4.537, 12.026], [2.544, 4.309, 11.055], [2.37, 1.684, 9.716], [1.352, 7.004, 6.105], [7.817, 1.752, 5.868], [5.42, 7.312, 5.018], [9.778, 3.491, 6.153], [1.571, 9.598, 13.248], [3.579, 0.453, 5.662], [8.601, 2.711, 12.044], [2.006, 3.444, 6.043], [4.865, 8.001, 11.051], [9.753, 10.49, 5.511], [1.272, 7.04, 7.739], [6.027, 9.014, 11.611], [5.799, 8.831, 5.584], [9.915, 0.406, 9.791], [2.869, 7.014, 5.557], [1.956, 0.138, 10.065], [7.788, 0.97, 8.634], [6.238, 1.427, 8.423], [0.658, 9.84, 6.007], [8.298, 4.411, 9.864], [2.009, 0.063, 5.452], [10.45, 6.435, 9.922], [0.725, 9.852, 7.616], [7.507, 0.224, 10.05], [5.917, 1.235, 11.897], [3.978, 0.544, 7.24], [3.627, 3.347, 5.865], [10.084, 6.733, 11.493], [1.395, 1.74, 8.402], [5.976, 8.555, 7.177], [4.214, 4.76, 5.266], [7.401, 4.099, 7.376], [1.849, 4.692, 12.438], [9.028, 7.803, 11.926], [3.955, 1.857, 9.534], [8.344, 4.189, 11.489], [1.094, 5.897, 8.908], [6.759, -0.016, 11.433], [4.132, 4.045, 11.508], [0.717, 0.296, 8.92], [9.422, 5.286, 12.051], [4.566, 9.791, 5.101], [4.319, 6.324, 5.761], [8.001, 10.472, 12.523], [2.365, 5.438, 9.894], [6.857, 4.472, 21.071], [9.445, 2.719, 22.169], [4.194, 9.721, 22.162], [2.674, 4.59, 17.248], [9.447, 9.718, 22.167], [8.298, 0.972, 22.595], [5.448, 6.22, 20.586], [2.727, 6.221, 20.782], [1.611, 4.472, 21.073], [5.193, 6.236, 18.514], [2.946, 1.338, 12.904], [0.131, 2.757, 18.421], [9.444, 6.218, 22.169], [5.488, 4.474, 22.546], [9.309, 8.144, 18.197], [6.512, 6.097, 16.961], [0.238, 7.974, 22.535], [4.132, 1.151, 18.228], [2.268, 4.348, 15.286], [1.611, 7.972, 21.066], [1.277, 9.54, 16.991], [8.297, 4.472, 22.597], [2.649, 7.384, 14.105], [0.238, 4.467, 22.543], [1.327, 4.543, 18.898], [3.847, 9.614, 16.851], [2.696, 7.954, 17.364], [2.468, 0.728, 17.048], [1.367, 0.856, 18.904], [6.86, 7.967, 21.067], [7.522, 4.564, 15.131], [2.724, 2.724, 20.785], [4.459, 3.572, 16.589], [8.011, 7.824, 14.975], [10.611, 5.843, 14.417], [0.2, 2.714, 20.587], [5.27, 2.819, 18.457], [7.978, 6.218, 20.775], [6.579, 7.953, 18.834], [5.445, 2.73, 20.586], [6.861, 0.972, 21.067], [2.724, 9.722, 20.774], [0.046, 9.673, 18.549], [5.487, 0.973, 22.534], [7.834, 1.052, 16.934], [5.31, 9.777, 18.389], [8.298, 7.964, 22.595], [1.367, 6.302, 17.003], [7.973, 2.723, 20.781], [3.048, 7.975, 22.592], [9.406, 0.789, 18.153], [4.195, 2.723, 22.172], [1.327, 7.933, 18.979], [1.608, 0.971, 21.068], [6.756, 2.74, 16.99], [3.047, 0.97, 22.593], [5.745, 2.464, 14.21], [0.196, 9.723, 20.582], [5.488, 7.972, 22.538], [7.707, 7.764, 16.939], [7.993, 4.433, 17.272], [3.047, 4.475, 22.602], [4.196, 6.222, 22.171], [10.459, 6.231, 18.41], [5.447, 9.717, 20.579], [6.574, 0.985, 18.915], [6.843, 9.733, 16.946], [4.057, 4.478, 18.844], [0.203, 6.217, 20.588], [1.761, 2.682, 17.266], [0.238, 0.967, 22.541], [7.97, 9.719, 20.785], [8.149, 8.724, 13.281], [1.631, 0.999, 15.205], [8.387, 1.102, 15.08], [4.633, 5.023, 14.063], [3.439, 8.368, 11.719], [6.649, 4.475, 18.918], [0.222, 1.321, 13.168], [9.081, 6.105, 16.826], [1.842, 5.62, 14.066], [1.06, 7.202, 12.13], [9.382, 4.448, 18.758], [9.589, 1.003, 11.591], [3.849, 6.324, 16.967], [4.488, 2.253, 12.578], [9.45, 2.913, 16.736], [5.646, 4.054, 15.129], [8.755, 6.013, 14.626], [7.388, 1.715, 13.404], [10.2, 1.906, 14.991]]}, "run_times": ["melt and quench of 2 cells with the learned potential PET-MAD, 64 runs (163 atoms): 2,509 to 5,820 s each on 4 vCPUs (AMD EPYC, Intel Xeon).", "r²SCAN relaxation, 128 runs (163 atoms): 96 to 949 s each on 16 vCPUs (AMD EPYC, Intel Xeon).", "HSE06 single point, 4 runs (163 atoms): 372 to 1,101 s each on 16 vCPUs (AMD EPYC, Intel Xeon)."]}